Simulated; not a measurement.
{"material": "amorphous Al₀.₅Ta₀.₅O₁.₇₁N₀.₁₉ on monolayer MoSe₂", "family": "amorphous insulators on monolayer channels", "design": {"channel": "MoSe2", "host": "Ta", "guest": "Al", "share": 0.5, "nitrogen": 0.1}, "what": "one periodic stack of amorphous Al₀.₅Ta₀.₅O₁.₇₁N₀.₁₉ and monolayer MoSe₂, with two interfaces", "formula": "Al22Mo12Ta22H8N8O80Se24", "method": "A stack is periodic, with one perfect trigonal prismatic sheet of 12 formula units between the two faces of a film of the insulator. The film was melted and quenched alone by the learned potential PET-MAD, with every mass set to 25 u, and four hydrogens on each face, which extra anions balance (two H₂O in an oxide). Restraints kept it within 21 Å, the anions apart, and each hydrogen on an anion near its face. That potential, with D3's dispersion, laid the sheet on the film and set the stack's height. Then r²SCAN+rVV10 relaxed its atoms for up to about eight steps at Γ, and r²SCAN at one other k-point lined up the sheet and the film's middle by the potentials at their atoms. The insulator's edges are medians over 6 cells of the glass alone, which PET-MAD quenched and r²SCAN relaxed. They are from PBE0 with 1/ε∞ of exact exchange, in one snapshot of PET-MAD's zero-point and 300 K vibrations. The sheet is cut from the 2H crystal, as r²SCAN+rVV10 relaxes that. Its edges are the free sheet's in HSE06, each moved as spin–orbit coupling moves r²SCAN's. The code is our DFT code, but for the crystal, the spin–orbit shifts and the glass's ε∞, which are VASP's.", "check_against_measurements": {"summary": "This method failed its check, against 20 barriers for holes by photoemission on MoS₂ and WS₂ of one or more layers. A change of insulator was 1.31 eV off (root mean square), where 0.5 was allowed and predicting no change gives 1.28. The values were 1.0 eV off, and the worst, one each of TiO₂ and ZnO, 2.5 eV. Three changes of channel on silica were 0.95 eV off, against 0.57. Six conduction edges by internal photoemission were from 0.4 eV too low to 1.4 eV too high. These figures are from before hydrogen was tethered to the anions in the melt. The channel's gap, which the barrier for electrons subtracts, is unchecked, as are the density, the permittivity and the bonds.", "properties": {}}, "caveats": ["The barriers rest on the dipoles of the film's faces, which the potential and the assumed amount of hydrogen set, and the standard errors leave that out. The potential feels no long-range field, and nothing keeps a film unpolarised. So a stack's barriers are for the film's middle, between faces whose own can differ by 2 eV. An insulator that is grown on a sheet may meet it quite differently, and its screening of the sheet's gap isn't included.", "A stack has a gap if r²SCAN gives it over 0.3 eV at its one k-point. The others are averaged in, and the mean is unsound if they are the majority.", "By our own rule, a cell is partly crystallised if its cations' strongest Bragg peak is over half a perfect crystal's. Glassy ones have 0.15 to 0.4 of it, and some lie between.", "The hybrid's gaps of these glasses can miss those of real films by about 2 eV either way. Silica's is 9.9 eV against a measured 8.9 (Afanas'ev and Stesmans, 2000).", "The quick quench leaves defects in some films, such as molecules of water, or silicon with under four anions."], "this_stack": {"electron_barrier_ev": 1.37, "hole_barrier_ev": 2.181, "r2scan_gap_at_one_k_point_ev": 2.004}, "mean_of_all_stacks": {"electron_barrier_ev": 0.963, "hole_barrier_ev": 2.58, "percent_with_a_gap": 100.0}, "partly_crystallised": false, "strongest_bragg_peak_of_the_cations": 0.192, "closest_pair_across_without_hydrogen": {"atoms": "Se–O", "angstrom": 3.09}, "hydrogens_on_no_anion": 0, "oxygens_with_two_or_more_hydrogens": 0, "quench_ps": 13.8, "structure_from_learned_potential": {"lattice_angstrom": [[11.46, 0.0, 0.0], [-5.73, 9.924, 0.0], [0.0, 0.0, 28.335]], "sites_fractional": [["Mo", 0.1673, 0.6649, 0.0621], ["Se", 0.8342, 0.3323, 0.0029], ["Se", 0.8332, 0.3302, 0.1201], ["Mo", 0.3338, 0.999, 0.0613], ["Se", 0.999, 0.6638, 0.0048], ["Se", 0.0003, 0.6646, 0.1206], ["Mo", 0.1666, 0.1644, 0.0609], ["Se", 0.8347, 0.8315, 0.0034], ["Se", 0.8329, 0.832, 0.12], ["Mo", 0.3338, 0.4997, 0.061], ["Se", 0.0001, 0.165, 0.0027], ["Se", 0.9998, 0.1648, 0.119], ["Mo", 0.5012, 0.8324, 0.0617], ["Se", 0.1668, 0.4993, 0.0029], ["Se", 0.1673, 0.4979, 0.1199], ["Mo", 0.5026, 0.3322, 0.0601], ["Se", 0.1658, 0.9972, 0.0031], ["Se", 0.168, 0.9999, 0.1201], ["Mo", 0.6673, 0.6644, 0.0616], ["Se", 0.3333, 0.332, 0.0025], ["Se", 0.3364, 0.3327, 0.1176], ["Mo", 0.8333, 0.9983, 0.0612], ["Se", 0.5015, 0.666, 0.0031], ["Se", 0.5002, 0.665, 0.1198], ["Mo", 0.6671, 0.1648, 0.0609], ["Se", 0.3341, 0.8315, 0.0037], ["Se", 0.3345, 0.8331, 0.1201], ["Mo", 0.8327, 0.4972, 0.0622], ["Se", 0.5, 0.1639, 0.0021], ["Se", 0.5014, 0.1666, 0.1185], ["Mo", 0.0005, 0.8318, 0.0623], ["Se", 0.6694, 0.4997, 0.0022], ["Se", 0.666, 0.4973, 0.1201], ["Mo", 0.0006, 0.332, 0.0613], ["Se", 0.6671, 0.9977, 0.0028], ["Se", 0.6674, 0.9992, 0.1197], ["O", 0.8512, 0.828, 0.7583], ["O", 0.4685, 0.1012, 0.2242], ["O", 0.6052, 0.2482, 0.7713], ["Ta", 0.9631, 0.3648, 0.3864], ["Al", 0.706, 0.0551, 0.5805], ["Al", 0.245, 0.8599, 0.7464], ["O", 0.5323, 0.9271, 0.8094], ["O", 0.1114, 0.0717, 0.7722], ["O", 0.5719, 0.9348, 0.2516], ["O", 0.1878, 0.254, 0.2149], ["O", 0.8659, 0.8244, 0.5736], ["O", 0.164, 0.0571, 0.8648], ["Al", 0.0546, 0.6644, 0.5581], ["Ta", 0.2994, 0.6482, 0.4129], ["Ta", 0.0056, 0.9461, 0.7264], ["O", 0.3349, 0.5014, 0.7335], ["O", 0.4073, 0.9977, 0.7336], ["Al", 0.3778, 0.9661, 0.376], ["Al", 0.7438, 0.2658, 0.6549], ["Ta", 0.5166, 0.0465, 0.2809], ["Ta", 0.8055, 0.6803, 0.3713], ["O", 0.5958, 0.8813, 0.7159], ["Ta", 0.7705, 0.5124, 0.4782], ["O", 0.6419, 0.1387, 0.4567], ["O", 0.123, 0.8429, 0.5538], ["O", 0.0951, 0.7165, 0.2704], ["Ta", 0.7885, 0.6392, 0.7858], ["Al", 0.019, 0.1986, 0.5708], ["O", 0.8587, 0.1321, 0.5433], ["O", 0.8508, 0.5969, 0.7319], ["O", 0.7396, 0.9964, 0.4186], ["O", 0.0504, 0.2638, 0.3948], ["Ta", 0.0884, 0.1449, 0.2652], ["Ta", 0.0441, 0.4248, 0.5043], ["Al", 0.6697, 0.9771, 0.6684], ["Al", 0.7213, 0.7629, 0.5374], ["O", 0.1858, 0.5572, 0.473], ["O", 0.8584, 0.6858, 0.2205], ["O", 0.0909, 0.5255, 0.5704], ["O", 0.0446, 0.0617, 0.5845], ["O", 0.4479, 0.7345, 0.4615], ["O", 0.6772, 0.5135, 0.3423], ["Ta", 0.6894, 0.3137, 0.8283], ["O", 0.6959, 0.2059, 0.5964], ["O", 0.7887, 0.1551, 0.6817], ["O", 0.9301, 0.7639, 0.8324], ["Al", 0.2142, 0.5594, 0.727], ["O", 0.4191, 0.2827, 0.7216], ["Ta", 0.7685, 0.0839, 0.4785], ["O", 0.3053, 0.4727, 0.4071], ["O", 0.3682, 0.0532, 0.5937], ["O", 0.6784, 0.7303, 0.3887], ["O", 0.541, 0.9801, 0.3561], ["O", 0.844, 0.294, 0.8326], ["O", 0.0879, 0.2544, 0.84], ["N", 0.7511, 0.4956, 0.8294], ["O", 0.7253, 0.9111, 0.3188], ["Al", 0.4892, 0.1742, 0.725], ["Ta", 0.8654, 0.6305, 0.6628], ["Al", 0.908, 0.6226, 0.2665], ["Al", 0.8089, 0.3227, 0.3053], ["O", 0.7702, 0.9697, 0.6207], ["Ta", 0.6211, 0.8679, 0.3718], ["O", 0.9856, 0.0625, 0.6796], ["O", 0.7262, 0.1564, 0.2838], ["O", 0.1133, 0.8663, 0.7183], ["O", 0.0026, 0.2818, 0.6214], ["O", 0.9329, 0.7308, 0.3198], ["O", 0.1092, 0.542, 0.3874], ["Al", 0.0286, 0.9282, 0.5446], ["O", 0.4077, 0.3283, 0.3565], ["Ta", 0.05, 0.4794, 0.6382], ["Al", 0.9079, 0.9418, 0.6242], ["Ta", 0.5687, 0.3298, 0.3622], ["N", 0.124, 0.0054, 0.2754], ["N", 0.6106, 0.9857, 0.5242], ["O", 0.6001, 0.5677, 0.7719], ["Al", 0.9688, 0.2142, 0.687], ["Al", 0.1036, 0.9827, 0.4242], ["Ta", 0.5272, 0.2005, 0.4665], ["O", 0.5731, 0.2043, 0.6708], ["O", 0.1818, 0.9383, 0.3778], ["O", 0.7787, 0.3382, 0.3682], ["N", 0.13, 0.7883, 0.9069], ["O", 0.909, 0.8187, 0.6644], ["O", 0.5582, 0.7178, 0.5554], ["Al", 0.744, 0.0159, 0.2708], ["O", 0.6079, 0.381, 0.4302], ["O", 0.9545, 0.1998, 0.7518], ["Ta", 0.4256, 0.4209, 0.7574], ["O", 0.7049, 0.5493, 0.6398], ["O", 0.3371, 0.3202, 0.8097], ["O", 0.5684, 0.2254, 0.8785], ["O", 0.1109, 0.4879, 0.7801], ["N", 0.9069, 0.2936, 0.4621], ["O", 0.1866, 0.6214, 0.6696], ["O", 0.9057, 0.0692, 0.2495], ["Al", 0.5184, 0.1022, 0.618], ["O", 0.8724, 0.4321, 0.6637], ["O", 0.7689, 0.898, 0.4934], ["O", 0.1648, 0.2576, 0.3166], ["O", 0.9294, 0.8624, 0.4022], ["N", 0.7565, 0.6612, 0.4943], ["O", 0.5598, 0.2243, 0.31], ["Ta", 0.1055, 0.8766, 0.8522], ["Al", 0.478, 0.8801, 0.7524], ["N", 0.3333, 0.9383, 0.3086], ["O", 0.3772, 0.0646, 0.4978], ["Ta", 0.0002, 0.3146, 0.801], ["O", 0.8345, 0.4548, 0.2708], ["O", 0.3209, 0.8013, 0.5432], ["Al", 0.3035, 0.9484, 0.5462], ["O", 0.9411, 0.5524, 0.5118], ["O", 0.5579, 0.9725, 0.6244], ["O", 0.8518, 0.5924, 0.4174], ["Al", 0.8656, 0.8407, 0.4622], ["O", 0.3061, 0.8152, 0.4094], ["O", 0.993, 0.6389, 0.6167], ["O", 0.0857, 0.3941, 0.6937], ["O", 0.2058, 0.1593, 0.419], ["O", 0.4561, 0.1396, 0.401], ["O", 0.3034, 0.7415, 0.7459], ["O", 0.442, 0.7142, 0.367], ["O", 0.6408, 0.3463, 0.5107], ["O", 0.9639, 0.3344, 0.3221], ["Ta", 0.4774, 0.8023, 0.5224], ["Ta", 0.1482, 0.8844, 0.3123], ["Ta", 0.2319, 0.3016, 0.3814], ["O", 0.2151, 0.8746, 0.8065], ["Al", 0.1788, 0.1764, 0.8226], ["O", 0.1147, 0.3242, 0.5304], ["N", 0.0367, 0.9444, 0.4829], ["H", 0.1606, 0.7023, 0.2544], ["H", 0.2366, 0.2585, 0.1865], ["H", 0.8928, 0.7811, 0.22], ["H", 0.451, 0.1748, 0.2258], ["H", 0.4675, 0.92, 0.8323], ["H", 0.5486, 0.249, 0.9089], ["H", 0.2119, 0.8271, 0.9283], ["H", 0.0764, 0.687, 0.9109]]}, "structure_after_r2scan": {"lattice_angstrom": [[11.46, 0.0, 0.0], [-5.73, 9.924, 0.0], [0.0, 0.0, 28.335]], "sites_fractional": [["Mo", 0.1876, 0.7141, 0.0659], ["Se", 0.8543, 0.3814, 0.0072], ["Se", 0.8543, 0.3799, 0.1247], ["Mo", 0.3543, 0.0479, 0.0656], ["Se", 0.0191, 0.7131, 0.0083], ["Se", 0.0214, 0.7137, 0.125], ["Mo", 0.1872, 0.2138, 0.0655], ["Se", 0.855, 0.8806, 0.0073], ["Se", 0.854, 0.8812, 0.1246], ["Mo", 0.3547, 0.5487, 0.0654], ["Se", 0.0206, 0.214, 0.0068], ["Se", 0.0202, 0.2138, 0.1239], ["Mo", 0.5219, 0.8814, 0.0659], ["Se", 0.1875, 0.548, 0.0069], ["Se", 0.1877, 0.5473, 0.1244], ["Mo", 0.5222, 0.3821, 0.0647], ["Se", 0.1869, 0.0467, 0.0071], ["Se", 0.1885, 0.0484, 0.1246], ["Mo", 0.6878, 0.7138, 0.0659], ["Se", 0.3538, 0.3813, 0.0066], ["Se", 0.356, 0.382, 0.123], ["Mo", 0.854, 0.0476, 0.0655], ["Se", 0.522, 0.7151, 0.0071], ["Se", 0.5212, 0.7143, 0.1245], ["Mo", 0.6881, 0.2141, 0.0655], ["Se", 0.3549, 0.881, 0.0075], ["Se", 0.3547, 0.8813, 0.1245], ["Mo", 0.8535, 0.5469, 0.0665], ["Se", 0.5214, 0.2142, 0.0067], ["Se", 0.5218, 0.2162, 0.1235], ["Mo", 0.0214, 0.8809, 0.0663], ["Se", 0.6894, 0.5488, 0.0068], ["Se", 0.6864, 0.5464, 0.1247], ["Mo", 0.0209, 0.3808, 0.0655], ["Se", 0.6878, 0.0474, 0.0069], ["Se", 0.688, 0.0481, 0.1246], ["O", 0.8769, 0.8267, 0.7605], ["O", 0.453, 0.0724, 0.2226], ["O", 0.6007, 0.2262, 0.772], ["Ta", 0.9562, 0.3539, 0.3831], ["Al", 0.6969, 0.0404, 0.5792], ["Al", 0.2356, 0.8407, 0.7412], ["O", 0.5222, 0.9079, 0.8111], ["O", 0.1309, 0.0765, 0.7644], ["O", 0.5673, 0.9203, 0.2508], ["O", 0.1902, 0.2356, 0.2118], ["O", 0.8587, 0.8106, 0.5721], ["O", 0.1631, 0.0391, 0.8577], ["Al", 0.0424, 0.65, 0.5573], ["Ta", 0.2924, 0.635, 0.4112], ["Ta", 0.0159, 0.9423, 0.7223], ["O", 0.3345, 0.4905, 0.7336], ["O", 0.3995, 0.9839, 0.7354], ["Al", 0.3709, 0.9532, 0.3743], ["Al", 0.7367, 0.2511, 0.654], ["Ta", 0.5112, 0.0315, 0.2798], ["Ta", 0.7965, 0.6658, 0.3706], ["O", 0.5919, 0.8748, 0.7168], ["Ta", 0.7613, 0.4981, 0.4766], ["O", 0.634, 0.126, 0.4548], ["O", 0.1148, 0.8288, 0.552], ["O", 0.086, 0.7049, 0.2686], ["Ta", 0.7927, 0.6299, 0.7875], ["Al", 0.0099, 0.1861, 0.5689], ["O", 0.8493, 0.1188, 0.5417], ["O", 0.8572, 0.5929, 0.7321], ["O", 0.7293, 0.9816, 0.4172], ["O", 0.0377, 0.2476, 0.3916], ["Ta", 0.0827, 0.1328, 0.2631], ["Ta", 0.0353, 0.4135, 0.5031], ["Al", 0.6633, 0.9642, 0.6678], ["Al", 0.7129, 0.7481, 0.5363], ["O", 0.1786, 0.5439, 0.4716], ["O", 0.8441, 0.6752, 0.2216], ["O", 0.0823, 0.5142, 0.5697], ["O", 0.0359, 0.0492, 0.5825], ["O", 0.4416, 0.7212, 0.4597], ["O", 0.6683, 0.4993, 0.3412], ["Ta", 0.6898, 0.2938, 0.8281], ["O", 0.687, 0.1916, 0.5955], ["O", 0.7842, 0.1419, 0.6802], ["O", 0.9106, 0.7447, 0.841], ["Al", 0.2106, 0.5452, 0.7256], ["O", 0.4272, 0.2798, 0.7216], ["Ta", 0.7598, 0.0718, 0.4768], ["O", 0.297, 0.4581, 0.4048], ["O", 0.3605, 0.038, 0.5925], ["O", 0.6692, 0.716, 0.3886], ["O", 0.5342, 0.9671, 0.3535], ["O", 0.842, 0.2708, 0.8315], ["O", 0.0927, 0.2417, 0.8361], ["N", 0.7622, 0.4777, 0.824], ["O", 0.7213, 0.8977, 0.318], ["Al", 0.4853, 0.1613, 0.7256], ["Ta", 0.8594, 0.6203, 0.6635], ["Al", 0.8994, 0.6122, 0.266], ["Al", 0.7933, 0.3082, 0.304], ["O", 0.7619, 0.9557, 0.6194], ["Ta", 0.6133, 0.8532, 0.37], ["O", 0.9819, 0.0517, 0.6762], ["O", 0.7215, 0.1418, 0.2827], ["O", 0.1206, 0.863, 0.7075], ["O", 0.9899, 0.2683, 0.6193], ["O", 0.9238, 0.7175, 0.3192], ["O", 0.1046, 0.5317, 0.3848], ["Al", 0.0211, 0.9159, 0.5429], ["O", 0.3972, 0.3109, 0.3541], ["Ta", 0.0413, 0.4657, 0.6374], ["Al", 0.8999, 0.9286, 0.6226], ["Ta", 0.5594, 0.3156, 0.3604], ["N", 0.1157, 0.9925, 0.2764], ["N", 0.6012, 0.9735, 0.5226], ["O", 0.6065, 0.5638, 0.7739], ["Al", 0.9654, 0.202, 0.6845], ["Al", 0.0949, 0.9696, 0.4229], ["Ta", 0.5175, 0.186, 0.4649], ["O", 0.5659, 0.1859, 0.6709], ["O", 0.1738, 0.9227, 0.3777], ["O", 0.7692, 0.321, 0.3679], ["N", 0.1556, 0.7917, 0.9037], ["O", 0.8983, 0.8064, 0.6637], ["O", 0.5509, 0.7051, 0.5548], ["Al", 0.7394, 0.002, 0.2695], ["O", 0.5981, 0.3667, 0.4284], ["O", 0.9532, 0.1873, 0.7488], ["Ta", 0.4317, 0.4165, 0.7575], ["O", 0.6953, 0.5342, 0.6437], ["O", 0.3465, 0.3143, 0.8099], ["O", 0.5743, 0.2203, 0.8805], ["O", 0.1042, 0.4722, 0.7773], ["N", 0.8982, 0.2806, 0.4611], ["O", 0.1686, 0.6096, 0.6713], ["O", 0.9005, 0.057, 0.2472], ["Al", 0.5102, 0.0871, 0.6174], ["O", 0.866, 0.4166, 0.6638], ["O", 0.7588, 0.8829, 0.4924], ["O", 0.1579, 0.2486, 0.3134], ["O", 0.9211, 0.8475, 0.4009], ["N", 0.7477, 0.6467, 0.4928], ["O", 0.5613, 0.215, 0.3077], ["Ta", 0.0944, 0.856, 0.8509], ["Al", 0.4717, 0.8688, 0.7533], ["N", 0.3265, 0.929, 0.3076], ["O", 0.3693, 0.0487, 0.4964], ["Ta", 0.9991, 0.2986, 0.7989], ["O", 0.8248, 0.444, 0.2702], ["O", 0.3155, 0.7874, 0.5425], ["Al", 0.2962, 0.9329, 0.545], ["O", 0.9329, 0.5387, 0.5103], ["O", 0.5502, 0.958, 0.6236], ["O", 0.8444, 0.5763, 0.4158], ["Al", 0.8564, 0.8284, 0.4605], ["O", 0.301, 0.8025, 0.4078], ["O", 0.9786, 0.6233, 0.6151], ["O", 0.0903, 0.3813, 0.6897], ["O", 0.196, 0.1465, 0.4167], ["O", 0.4488, 0.1259, 0.399], ["O", 0.3011, 0.7281, 0.7444], ["O", 0.4337, 0.7003, 0.3647], ["O", 0.6319, 0.3323, 0.5088], ["O", 0.9566, 0.3302, 0.319], ["Ta", 0.4709, 0.7884, 0.5209], ["Ta", 0.1404, 0.8705, 0.3123], ["Ta", 0.2215, 0.2877, 0.3789], ["O", 0.1696, 0.8317, 0.7981], ["Al", 0.1865, 0.1675, 0.8181], ["O", 0.1065, 0.3135, 0.5292], ["N", 0.0272, 0.934, 0.4813], ["H", 0.15, 0.6888, 0.2523], ["H", 0.2813, 0.3102, 0.2138], ["H", 0.875, 0.77, 0.221], ["H", 0.3992, 0.1156, 0.2224], ["H", 0.4582, 0.8835, 0.8362], ["H", 0.5546, 0.2503, 0.9096], ["H", 0.2361, 0.8508, 0.9244], ["H", 0.1172, 0.6938, 0.9129]]}, "definitions": "The barrier for holes is the channel's valence edge less the insulator's, and that for electrons is the insulator's conduction edge less the channel's. By our own rule, the glass's valence edge passes over one filled level for every 20 anions, which in oxides usually puts it 0.2 to 0.7 eV under the highest, and with nitrogen can put it further. Its conduction edge passes over up to as many empty levels that are spread over fewer than ten atoms.", "run_times": ["r²SCAN and HSE06 on the channel in our DFT code, 2 runs (3 to 12 atoms): 10 to 58 s each on 16 vCPUs (AMD EPYC).", "melt, quench and vibrations of the glass with PET-MAD, 6 runs (110 atoms): 1,590 to 1,681 s each on 4 vCPUs (AMD EPYC).", "r²SCAN relaxation of the glass in our DFT code, 6 runs (110 atoms): 153 to 321 s each on 16 vCPUs (AMD EPYC, Intel Xeon).", "levels of the glass in our DFT code, once with HSE06 and twice with dielectric-dependent PBE0, 6 runs (110 atoms): 190 to 351 s each on 16 vCPUs (AMD EPYC).", "melt and quench of the film with PET-MAD, 16 runs (140 atoms): 858 to 1,289 s each on 4 vCPUs (Intel Xeon).", "relaxation of the sheet on the film with PET-MAD and D3, 16 runs (176 atoms): 309 to 745 s each on 4 vCPUs (AMD EPYC, Intel Xeon).", "r²SCAN+rVV10 relaxation of the stack in our DFT code, 16 runs (176 atoms): 89 to 219 s each on 16 vCPUs (AMD EPYC, Intel Xeon)."]}